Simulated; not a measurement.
{"formula": "Rb2TeCl2F4", "space_group": "I4/mmm", "property": "effective masses", "method": {"name": "r²SCAN+rVV10 without spin–orbit coupling or phonons, as the bare bands' conductivity masses, averaged over each edge's carriers at 300 K", "program": "The DFT code and BoltzTraP2 26.3.1", "known_error": "In our tests against HSE06 with spin–orbit coupling, r²SCAN's mean masses were 8% off for the electrons of 12 semiconductors and 13% off for the holes of nine, which were mostly too light."}, "notes": ["A carrier's mass is the harmonic mean over directions.", "The distance to the next band is the least at one k-point, among the states within 0.1 eV of the edge.", "Spin–orbit coupling on its heavy atoms can change the masses markedly.", "Values are capped at 50 mₑ. A heavier mass is only rough, and the interpolation's noise can make it far too light.", "Coordinates of k are in the reciprocal axes of the conventional cell.", "The remaining notes are on the crystal's structure and ground state.", "The gap of a halide in r²SCAN+rVV10 is typically 25 to 35% too narrow, by our tests.", "With spin–orbit coupling a gap in r²SCAN+rVV10 is usually too narrow, so it needn't be nearer the real one than the gap without."], "values": {"electron_mass_mₑ": 1.4, "electron_masses_by_direction_mₑ": {"in the ab plane": "over 50", "along c": 0.47}, "electron_density_of_states_mass_mₑ": 12, "effective_density_of_conduction_states_at_300_K_per_cm3": 1e+21, "conduction_bottom_at": "zone-boundary point k = (0.5, 0.5, 0.5)", "distance_to_the_next_conduction_band_eV": 1.28, "hole_mass_mₑ": 1.8, "hole_masses_by_direction_mₑ": {"in the ab plane": 2.9, "along c": 1.1}, "hole_density_of_states_mass_mₑ": 2.9, "effective_density_of_valence_states_at_300_K_per_cm3": 1.2e+20, "valence_top_at": "zone-boundary point k = (0.5, 0.5, 0.5)", "distance_to_the_next_valence_band_eV": 1.83}, "structure": {"cell": {"a": 7.095, "c": 9.332}, "sites": [["Rb", "4d", 0, 0.5, 0.25], ["Te", "2a", 0, 0, 0], ["Cl", "4e", 0, 0, 0.2793], ["F", "8i", 0.2897, 0, 0]], "relaxed_in": "r²SCAN+rVV10", "starting_structure": "a calculated one, made by putting other elements into a structure from the Materials Project or the Crystallography Open Database and relaxing it with the learned potential PET-OMat"}, "ground_state": {"method": "r²SCAN+rVV10", "program": "dft", "energy_above_hull_meV_per_atom": 88, "magnetic_order": "none"}, "notes_on_the_results": {"notes": ["Electrons, whose edge lies at the zone-boundary point k = (0.5, 0.5, 0.5): 1300 mₑ in the ab plane and 0.47 along c, with a harmonic mean of 1.40. Their density-of-states mass, with all bands and valleys, is 11.9 mₑ. At the edge's own wavevector, the next band lies 1.40 eV higher. Among the states within 0.1 eV of the edge, that vertical distance falls to about 1.28 eV."]}, "run_times": {"this_property": ["r²SCAN+rVV10 single point with band energies (9 atoms, 75 k-points, bands at 30 k-points): 16 s on 4 vCPUs (Intel Xeon).", "r²SCAN+rVV10 single point with band energies, 5 runs (9 atoms, 75 k-points): from 7 s (bands at 257 k-points) to 12 s (bands at 320 k-points) on 16 vCPUs (Intel Xeon), summing to 47 s.", "BoltzTraP2, band interpolation and Boltzmann transport (9 atoms, 2 bands, 681 irreducible k-points): 14 s on 4 vCPUs (AMD EPYC).", "Together these used 15 vCPU-minutes."]}}